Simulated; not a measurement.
{"formula": "Co2TiAl", "space_group": "Fm-3m", "property": "relaxed structure and ground state", "method": {"name": "r²SCAN", "program": "VASP 6.6.1", "in_general": "The crystal is relaxed with density functional theory in VASP, a plane-wave PAW code, using r²SCAN, a meta-GGA functional, with spin. DFT starts from a learned potential's guess (PET-MAD or PET-OMat) where that lies near the starting structure, and from the starting structure too where the guess goes far. A few collinear magnetic orders are tried wherever a moment survives, and the relaxation keeps the starting symmetry unless such an order lowers it. All this is at 0 K, for perfectly ordered crystals, without zero-point energy, spin–orbit coupling, a Hubbard U or long-range dispersion forces. VASP gives the energies, forces and stresses, and our own optimiser moves the atoms and the cell, with the stress corrected for the finite cutoff.", "caveats": ["In our tests r²SCAN made most magnetic metals' net moments too large, a few by over half. A weak moment can be several times too large, and even a large one may not be real.", "r²SCAN puts the magnetic metals Cr, Fe and Co too low in energy beside many of their compounds, so one that has been made can seem unstable, most of all where that element is among its competing phases. In our tests, the formation energies of CoSb, Co₂P, Zr₂Co, HfCo₂, FeGe, FeSi and Cr₃Si lay about 0.1 to 0.2 eV per atom above measured ones, but those of Pt's alloys with Cr or Fe (CrPt₃, FePt, FePt₃ and Fe₃Pt) lay about as far below."]}, "notes": ["r²SCAN puts the magnetic metals Cr, Fe and Co too low in energy beside many of their compounds, so one that has been made can seem unstable, most of all where that element is among its competing phases. In our tests, the formation energies of CoSb, Co₂P, Zr₂Co, HfCo₂, FeGe, FeSi and Cr₃Si lay about 0.1 to 0.2 eV per atom above measured ones, but those of Pt's alloys with Cr or Fe (CrPt₃, FePt, FePt₃ and Fe₃Pt) lay about as far below.", "In our tests r²SCAN made most magnetic metals' net moments too large, a few by over half. A weak moment can be several times too large, and even a large one may not be real."], "values": {"volume_Å3_per_atom": 12.3, "density_g_per_cm3": 6.5, "formation_energy_eV_per_atom": -0.608, "cohesive_energy_eV_per_atom": 5.02, "band_gap_eV": 0.0, "magnetic_order": "antiferromagnetic", "net_spin_moment_μB_per_formula_unit": 0.0, "largest_atomic_spin_moment_μB": 1.12}, "structure": {"cell": {"a": 5.817}, "sites": [["Co", "8c", 0.25, 0.25, 0.25], ["Ti", "4a", 0, 0, 0], ["Al", "4b", 0.5, 0.5, 0.5]], "relaxed_in": "r²SCAN", "starting_structure": "a calculated one from the Materials Project", "before_relaxation": {"space_group": "Fm-3m", "cell": {"a": 5.799}, "sites": [["Co", "8c", 0.25, 0.25, 0.25], ["Ti", "4a", 0, 0, 0], ["Al", "4b", 0.5, 0.5, 0.5]]}}, "notes_on_the_results": {"notes": ["Relaxed Co₂TiAl: space group Fm-3m, 4 atoms in the primitive cell, 12.30 Å³ per atom, 6.50 g/cm³", "Neighbours: Co has 4 Ti at 2.52 Å, 4 Al at 2.52 Å and 6 Co at 2.91 Å. Ti has 8 Co at 2.52 Å and 6 Al at 2.91 Å. Al has 8 Co at 2.52 Å and 6 Ti at 2.91 Å.", "Formation energy: −0.608 eV per atom, from ferromagnetic fcc Co (space group Fm-3m, lower in r²SCAN than its usual form), ω-Ti (space group P6/mmm, lower in r²SCAN than its usual form) and fcc Al (space group Fm-3m).", "Cohesive energy: 5.02 eV per atom, from free atoms. The elements' own are Co 4.70, Ti 4.67, Al 3.60. These all leave out spin–orbit coupling, which usually lowers a free atom's energy more than a bound one's, and so would probably lower the crystal's cohesive energy by up to about 0.06 eV per atom.", "Magnetism: antiferromagnetic, with no net moment. Spins are opposed in 1/3 of the Co–Co pairs at 2.91 Å and in 2/3 at 4.11 Å. The spins form alternating (100) layers, 2.9 Å apart. The moments within atomic spheres, whose radii are about 0.4 of each atom's shortest bond and so grow with it, are Co ±1.12 μB.", "This is the lowest state found from ten collinear starts. On the structure relaxed from parallel spins, rougher runs with fewer k-points give the states these energies in meV per Co, by the share of pairs that are opposed: this order (1/3 of Co–Co at 2.90 Å and 2/3 at 4.10 Å), −8.2; parallel (0.8 μB on Co and 0.3 μB on Ti), 0; 1/3 of Co–Co at 2.90 Å and half at 4.10 Å (0.1 μB on Ti), +59. With each relaxed and with the full k-points, this state lies 25 meV per Co below parallel spins. The list leaves out further states, from +81 up.", "This order strains the crystal by up to 2.2%, which is averaged out in the structure above.", "Band gap (r²SCAN): none, so it is a metal. Its electrons could fill whole bands, but these overlap the next by at least 1.97 eV. The density of states at the Fermi level, averaged over about 0.1 eV, is 0.24 per eV per atom."]}, "run_times": {"this_calculation": ["VASP, r²SCAN single point, 11 runs (light settings): from 33 s (4 atoms, 8×8×8 k-mesh) to 8.1 min (8 atoms, 256 k-points, spin-polarised) on 4 vCPUs, summing to 46 min.", "VASP, r²SCAN single point, 2 runs (spin-polarised): 14 min (16 atoms, 128 k-points, light settings) and 15 min (8 atoms, 1,372 k-points) on 16 vCPUs (AMD EPYC).", "The learned potential PET-OMat, finite-difference Hessian to precondition DFT's relaxation, 4 runs: from 9 s to 13 s (both of those: 8 atoms) on 4 vCPUs (Intel Xeon), summing to 44 s.", "VASP, r²SCAN relaxation (4 atoms, 432 k-points, spin-polarised, 2 steps): 4.4 min on 4 vCPUs (Intel Xeon).", "VASP, r²SCAN relaxation, 4 runs (spin-polarised): from 3.1 min (4 atoms, 14×14×14 k-mesh, 2 steps) to 30 min (8 atoms, 1,372 k-points, 2 steps) on 16 vCPUs, summing to 47 min.", "VASP, r²SCAN single point with band energies (8 atoms, 1,372 k-points, bands at 138 k-points, spin-polarised): 16 min on 16 vCPUs (Intel Xeon).", "Together these used 28 vCPU-hours."]}}